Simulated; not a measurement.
{"material": "amorphous Al₆₂Nb₃₈ oxide", "family": "amorphous high-κ oxides", "design": {"base": "Al", "second": "Nb", "second_percent": 38, "third": null, "third_percent": 0, "fourth": null, "fourth_percent": 0, "nitrogen": 0}, "nominal_atomic_percent": {"Al": 21.53, "Nb": 13.19, "O": 65.28}, "method": "One cell of this glass, which learned potentials quenched from the melt and DFT then relaxed. One cell's values scatter about the glass's. Springs kept the hot anions from pairing. So fast a quench leaves more disorder than a real glass has, and the composition may really crystallise or unmix. VASP then calculated the cells in r²SCAN+rVV10 at one k-point, without spin. A cell counts as relaxed if no force is over 0.15 eV/Å. A learned potential proposes how the ions follow a strain or a field, and directions in which it slides are pinned. That can leave one cell's modulus a fifth too high. The moduli are Voigt's averages, an upper bound. Neighbours are counted within 1.32 times the cation's usual distance to its three nearest anions, and their means are over the cations. The mean bond length averages each kind of bond's median. The formation energy is from the elements' crystals and molecules, whose runs had their own cutoff and k-meshes, with no correction. The electrons' responses are plain r²SCAN's. The spectrum is of independent electrons on a finer mesh, with the empty bands raised by HSE06's shift. Tauc's line is fitted where α is 30,000 to 200,000 per cm, and no gap is given where it ends well below the cells' lowest transitions. The index is at 633 nm, from ε∞ in a finite field, with that spectrum's dispersion.", "check_against_measurements": {"summary": "Against measurements on dense films and bulk glasses of oxides and oxynitrides, this method's mean error, and its root-mean-square error in a change, were: density 1% low and 5% (45 cases); Young's modulus 18% low and 21% (29 cases); index 1% high and 3% (34 cases); dielectric constant κ 3% low and 37% (76 cases); Tauc gap 13% low and 23% (31 cases, and 1 with no value). Over amorphous materials of all sorts, they were 1% high and 2% for 50 bond lengths, and 1% high and 13% for 53 coordination numbers. No formation energy or thermal conductivity was compared.", "properties": {"density": {"bar": "met", "least_change_taken_as_resolved": "12%"}, "Young's modulus": {"bar": "missed, with an error in a change of 21% (23% among films), against a bar of 11% and 64% for predicting no change", "least_change_taken_as_resolved": "26%"}, "refractive index": {"bar": "missed, with an error in a change of 4.1% among films, against a bar of 3.5% and 19% for predicting no change", "least_change_taken_as_resolved": "7%"}, "dielectric constant κ": {"bar": "missed, with an error in a change of 37% (45% among films), against a bar of 15% and 90% for predicting no change", "least_change_taken_as_resolved": "57%"}, "Tauc gap": {"bar": "missed, with an error in a change of 23%, against a bar of 9% and 39% for predicting no change", "least_change_taken_as_resolved": "26%"}, "mean bond length": {"bar": "missed, with an error in a change of 2.7% among films, against a bar of 2% and 22% for predicting no change", "least_change_taken_as_resolved": "4%"}, "mean coordination number": {"bar": "missed, with an error in a change of 13% (15% among films), against a bar of 10% and 69% for predicting no change", "least_change_taken_as_resolved": "17%"}}}, "atoms_in_the_cell": {"Al": 21, "Nb": 13, "O": 64}, "density_g_per_cm3": 3.805, "youngs_modulus_gpa": 101.779, "mean_coordination": 4.765, "mean_bond_length_angstrom": 1.866, "formation_energy_ev_per_atom": -3.019, "bulk_modulus_gpa": 85.713, "shear_modulus_gpa": 39.083, "failures": [], "structure_from_the_learned_potential": {"cubic_cell_side_angstrom": 10.685, "positions_angstrom": {"Al": [[5.749, 2.857, 4.303], [10.643, 7.775, 5.182], [5.677, 5.94, 3.723], [8.47, 2.469, 3.088], [8.543, 4.96, 2.179], [3.013, 9.758, 9.565], [2.447, 1.893, 10.491], [1.566, 7.379, 8.032], [5.26, 7.836, 10.584], [9.488, 1.777, 6.235], [6.357, 9.047, 2.814], [8.536, 10.167, 4.028], [7.328, 2.424, 0.085], [8.193, 10.437, 0.563], [2.01, 9.982, 4.789], [10.196, 2.194, 0.633], [6.96, 8.196, 5.438], [7.505, 6.126, 8.893], [4.369, 0.73, 6.218], [0.326, 1.647, 3.774], [9.434, 8.163, 7.967]], "Nb": [[5.773, 5.029, 0.815], [6.406, 9.22, 8.3], [0.642, 4.485, 4.941], [0.438, 5.546, 0.279], [2.942, 3.546, 7.585], [2.973, 3.945, 2.659], [0.8, 0.108, 7.919], [8.068, 4.983, 5.739], [5.139, 1.218, 1.806], [0.825, 9.929, 1.434], [2.016, 7.065, 3.149], [6.909, 1.77, 7.358], [4.812, 6.298, 7.005]], "O": [[5.535, 0.164, 7.523], [2.36, 5.284, 4.086], [0.762, 8.194, 2.233], [3.111, 6.658, 7.566], [6.92, 5.638, 2.277], [9.031, 6.844, 8.987], [8.949, 4.146, 3.748], [0.985, 1.197, 0.566], [9.914, 9.77, 0.63], [3.543, 7.73, 2.722], [1.666, 8.244, 4.742], [9.639, 5.986, 1.296], [8.061, 2.956, 6.328], [0.958, 10.553, 6.095], [4.561, 6.201, 0.069], [0.1, 6.229, 4.3], [4.253, 2.562, 3.311], [10.168, 9.663, 8.511], [4.606, 5.987, 5.275], [6.167, 8.31, 1.223], [7.128, 5.075, 10.228], [4.596, 4.374, 7.652], [0.119, 2.574, 5.317], [2.088, 9.02, 8.271], [7.463, 9.743, 9.661], [6.188, 7.339, 9.057], [6.968, 9.757, 4.654], [1.771, 5.601, 1.628], [6.979, 5.461, 7.303], [9.113, 1.128, 4.475], [6.133, 7.612, 3.899], [2.34, 0.649, 9.1], [3.183, 1.891, 6.853], [7.96, 9.972, 2.334], [7.876, 8.618, 7.167], [5.104, 10.36, 2.679], [5.626, 3.173, 0.7], [9.987, 1.895, 2.362], [0.043, 3.777, 10.674], [3.797, 0.974, 0.557], [10.536, 1.678, 7.73], [8.245, 3.384, 1.377], [8.833, 1.38, 10.595], [9.619, 9.009, 4.659], [1.074, 6.497, 9.493], [5.584, 1.987, 5.81], [1.731, 4.5, 6.487], [1.209, 0.133, 3.36], [6.424, 4.462, 4.605], [6.87, 2.495, 9.025], [1.359, 3.169, 3.455], [4.646, 9.157, 9.544], [2.399, 3.24, 9.272], [2.204, 9.367, 0.377], [6.621, 0.846, 0.692], [2.76, 3.229, 1.051], [4.545, 5.103, 2.585], [9.84, 4.829, 6.22], [8.075, 6.749, 5.274], [5.577, 8.052, 6.656], [6.77, 2.033, 3.178], [3.615, 10.378, 5.152], [0.116, 7.548, 6.949], [8.263, 0.624, 7.126]]}}, "structure_relaxed_by_dft": {"cubic_cell_side_angstrom": 10.689, "positions_angstrom": {"Al": [[5.759, 2.853, 4.302], [10.644, 7.773, 5.186], [5.687, 5.943, 3.711], [8.479, 2.475, 3.083], [8.544, 4.969, 2.174], [3.008, 9.76, 9.562], [2.454, 1.884, 10.495], [1.571, 7.369, 8.036], [5.245, 7.829, 10.574], [9.481, 1.784, 6.249], [6.356, 9.049, 2.799], [8.539, 10.172, 4.027], [7.331, 2.427, 0.09], [8.195, 10.442, 0.568], [2.006, 9.987, 4.795], [10.208, 2.191, 0.636], [6.953, 8.209, 5.431], [7.502, 6.128, 8.896], [4.367, 0.731, 6.219], [0.321, 1.645, 3.793], [9.439, 8.17, 7.964]], "Nb": [[5.763, 5.028, 0.814], [6.41, 9.224, 8.299], [0.655, 4.488, 4.95], [0.454, 5.543, 0.289], [2.946, 3.546, 7.589], [2.966, 3.957, 2.659], [0.796, 0.111, 7.922], [8.072, 4.989, 5.731], [5.134, 1.228, 1.804], [0.829, 9.936, 1.439], [2.028, 7.08, 3.163], [6.896, 1.781, 7.364], [4.826, 6.299, 7.002]], "O": [[5.531, 0.17, 7.526], [2.37, 5.284, 4.115], [0.777, 8.184, 2.224], [3.116, 6.645, 7.564], [6.921, 5.637, 2.274], [9.027, 6.853, 8.982], [8.954, 4.152, 3.751], [0.988, 1.189, 0.562], [9.917, 9.786, 0.644], [3.545, 7.752, 2.711], [1.666, 8.247, 4.753], [9.657, 5.982, 1.297], [8.051, 2.965, 6.331], [0.958, 10.562, 6.096], [4.547, 6.194, 0.046], [0.092, 6.228, 4.306], [4.264, 2.578, 3.317], [10.167, 9.667, 8.515], [4.626, 6.003, 5.268], [6.153, 8.303, 1.213], [7.126, 5.078, 10.233], [4.604, 4.357, 7.623], [0.107, 2.59, 5.329], [2.086, 9.018, 8.267], [7.457, 9.747, 9.672], [6.193, 7.344, 9.06], [6.971, 9.776, 4.66], [1.784, 5.581, 1.653], [6.97, 5.475, 7.303], [9.131, 1.125, 4.48], [6.135, 7.622, 3.887], [2.333, 0.648, 9.102], [3.172, 1.891, 6.851], [7.963, 9.967, 2.335], [7.882, 8.628, 7.162], [5.112, 10.367, 2.676], [5.634, 3.163, 0.716], [10.004, 1.902, 2.368], [0.074, 3.77, 0.01], [3.814, 0.965, 0.533], [10.536, 1.688, 7.737], [8.246, 3.388, 1.384], [8.84, 1.382, 10.608], [9.631, 9.012, 4.646], [1.086, 6.497, 9.504], [5.574, 1.987, 5.806], [1.698, 4.508, 6.514], [1.218, 0.13, 3.362], [6.419, 4.463, 4.59], [6.872, 2.496, 9.039], [1.373, 3.16, 3.479], [4.64, 9.15, 9.532], [2.46, 3.244, 9.295], [2.202, 9.373, 0.37], [6.631, 0.849, 0.709], [2.75, 3.196, 1.072], [4.537, 5.127, 2.571], [9.829, 4.846, 6.23], [8.061, 6.757, 5.265], [5.579, 8.062, 6.652], [6.787, 2.023, 3.191], [3.617, 10.376, 5.151], [0.119, 7.543, 6.953], [8.25, 0.634, 7.128]]}}, "run_times": ["melt and quench on the learned potential PET-MAD-S 1.6 (with VASP's single points, to correct its pressure), 6 runs (98 atoms): 7,267 to 8,512 s each on 4 vCPUs (AMD EPYC).", "r²SCAN+rVV10 relaxation in VASP, 6 runs (98 atoms): 248 to 604 s each on 16 vCPUs (AMD EPYC, Intel Xeon).", "r²SCAN response to a field in VASP, 4 runs (98 atoms): 1,303 to 3,922 s each on 16 vCPUs (AMD EPYC, Intel Xeon).", "r²SCAN+rVV10 force constants in VASP, 4 runs (98 atoms): 491 to 949 s each on 16 vCPUs (AMD EPYC, Intel Xeon).", "r²SCAN+rVV10 elastic constants in VASP, 6 runs (98 atoms): 669 to 1,033 s each on 16 vCPUs (AMD EPYC, Intel Xeon).", "HSE06 levels in VASP, 4 runs (98 atoms): 130 to 199 s each on 16 vCPUs (AMD EPYC, Intel Xeon).", "r²SCAN optical spectrum in VASP, 4 runs (98 atoms): 419 to 492 s each on 16 vCPUs (AMD EPYC, Intel Xeon).", "r²SCAN response to a field in VASP (again, by damped steps, as the Born charges had missed their sum rule) (98 atoms): 2,553 s on 16 vCPUs (Intel Xeon)."]}